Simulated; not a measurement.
{"formula": "Bi2BrF5", "space_group": "Immm", "property": "refractive index and optical absorption", "method": {"name": "r²SCAN with spin–orbit coupling, by independent particles, with the shift that would give HSE06's gap without the coupling, and without excitons, local fields or phonons", "program": "dft", "known_error": "In our tests it missed 15 measured gaps of compounds of Tl, Pb or Bi by 0.4 eV on average, mostly too low, and eight refractive indices were 4% too high."}, "notes": ["Each transition is smeared by 0.1 eV, which limits how well an onset is placed.", "The remaining notes are on the crystal's structure and ground state.", "Without spin–orbit coupling, the gap in r²SCAN of a compound of Pb, Bi or Po can be far wider than the real one, as it is in PbTe and Bi₂Te₃.", "With spin–orbit coupling a gap in r²SCAN is usually too narrow, so it needn't be nearer the real one than the gap without."], "structure": {"cell": {"a": 3.9, "b": 7.196, "c": 9.411}, "sites": [["Bi", "4i", 0, 0, 0.2664], ["Br", "2b", 0, 0.5, 0.5], ["F", "2c", 0.5, 0.5, 0], ["F", "8l", 0, 0.3213, 0.1796]], "relaxed_in": "r²SCAN", "starting_structure": "a calculated one from the Alexandria database"}, "values": {"refractive_index_at_long_wavelengths": 2.09, "electronic_permittivity": 4.36, "refractive_index_at_589_nm": 2.19, "refractive_index_at_589_nm_by_polarisation": {"along a": 2.21, "along b": 1.94, "along c": 2.38}, "birefringence_at_long_wavelengths": 0.34, "birefringence_at_589_nm": 0.437, "abbe_number": 15, "onset_of_direct_absorption_at_1_per_μm_eV": 3.67, "onset_above_band_gap_eV": 0.02, "onset_of_direct_absorption_at_10_per_μm_eV": 3.86, "direct_absorption_at_589_nm_per_μm": 0, "efficiency_of_an_ideal_solar_cell_0.5_μm_thick_by_direct_absorption_percent": 0.6}, "ground_state": {"method": "r²SCAN", "program": "dft", "energy_above_hull_meV_per_atom": 34, "magnetic_order": "none"}, "notes_on_the_results": {"notes": ["Every transition is moved up by 0.67 eV, which without the coupling would make the least direct gap 4.62 eV, as in HSE06. The coupling narrows r²SCAN's least direct gap by 0.96 eV, to 3.00 eV, which the shift makes 3.67 eV. It narrows r²SCAN's band gap by 0.92 eV, and the same change turns the 4.58 eV in HSE06 into 3.65 eV.", "Some polarisation reaches 1 per μm at 3.67 eV, and at 3.90 eV all of them do, a spread of 0.23 eV. By axis, it is first reached at 3.70 eV along a, 3.90 eV along b and 3.67 eV along c.", "Up to 11 eV, the mean ε₂, smoothed by 0.1 eV, has peaks of 6.8 at 4.4 eV, 2.9 at 5.9 eV and 5.4 at 6.8 eV.", "Without the coupling, by the same functional and shift, absorption would reach 1 per μm at 4.75 eV, which is 0.17 eV above its band gap of 4.58 eV; the spread between polarisations would be 0.16 eV; the index at 589 nm would be 2.07; the Abbe number would be 23.0; a film's efficiency would be 0.0%."]}, "run_times": {"this_property": ["r²SCAN single point, 2 runs (8 atoms): 5 s (72 k-points) and 14 s (288 k-points) on 4 vCPUs (Intel Xeon).", "HSE06 single point with band energies (8 atoms, 45 k-points, bands at 8 k-points): 11 s on 16 vCPUs (Intel Xeon).", "r²SCAN+SOC single point with band energies (8 atoms, 72 k-points, with a search for the band edges over many further k-points): 6 s on 16 vCPUs (Intel Xeon).", "r²SCAN+SOC single point with independent-particle optics (8 atoms, 135 k-points, 8,640-point k-mesh for the optics, 128 bands): 8.5 min on 16 vCPUs (Intel Xeon).", "r²SCAN single point with independent-particle optics (8 atoms, 135 k-points, 8,640-point k-mesh for the optics, 64 bands): 72 s on 16 vCPUs (Intel Xeon).", "r²SCAN single point with independent-particle optics (8 atoms, 135 k-points, 64 bands, k·p interpolation between the k-points): 59 s on 4 vCPUs (Intel Xeon).", "Together these used 2.7 vCPU-hours."]}}